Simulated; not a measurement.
{"material": "Al₃Sc(111) on MoSi₂(110) (molybdenum disilicide structure)", "family": "metal films on silicides and a germanide", "design": {"metal": "Al3Sc(111)", "substrate": "MoSi2(110)"}, "interface": "Al₃Sc(111) on MoSi₂(110) (molybdenum disilicide structure)", "metal_structure": "L1₂", "model": "A clean film on a clean face, at 0 K. It is strained to a common cell with at least six of its atoms to a layer, and never to a smaller one or a multiple of that, even where the two lattices match, so it usually meets the face at many different sites. The work of adhesion is the work to part them, or twice the metal's surface energy if that is less. The contact angle follows from it by the Young–Dupré equation.", "method": "r²SCAN+rVV10 with PAW at 450 eV, in the DFT code. The learned potential PET-MAD searched for the face's reconstruction and the film's placing, and DFT relaxed the lowest that it found, with the ceramic's lower half held and the film's outer layers rigid. There is no dipole correction. Each material's crystal and surface energy, and an insulator's band edges, were calculated once beforehand, and aren't among this design's timed runs.", "check_against_measurements": {"summary": "No measurement of wetting was found for these crystals, so the values are unchecked. On insulating oxides and halides, the same method's changes were 0.73 J/m² off, against 0.84 for predicting none.", "properties": {}}, "known_limit": "The work to part is the strained film's, while the metal's surface energy is the unstrained one. The contact angle, the cap on the work of adhesion and any interface energy therefore mix the two, and may be biased where the strain changes the film's area by over 5%, as it does in this cell. The size of that bias wasn't calculated.", "warnings": ["The film is perfectly ordered, and none of its elements is let gather at a face. Its contact angle is only formal."], "work_of_adhesion_J_per_m2": 2.9, "work_to_part_J_per_m2": 2.9, "work_to_part_before_sides_relax_J_per_m2": 3.12, "work_to_part_by_PET_MAD_J_per_m2": 2.48, "given_back_as_sides_relax_J_per_m2": {"film": 0.1, "ceramic": 0.12}, "contact_angle_degrees": 21, "metal_surface_energy_J_per_m2": 1.5, "ceramic_surface_energy_mean_of_both_faces_J_per_m2": 2.56, "first_layer_above_highest_ceramic_atom_angstrom": 2.18, "first_layer_to_nearest_ceramic_atom": {"Al–Mo": {"least_angstrom": 2.6, "mean_angstrom": 2.85, "film_atoms": 12, "film_atoms_near_the_least": 9, "near_means_within_angstrom": 0.35}, "Al–Si": {"least_angstrom": 2.48, "mean_angstrom": 2.71, "film_atoms": 12, "film_atoms_near_the_least": 10, "near_means_within_angstrom": 0.35}, "Sc–Mo": {"least_angstrom": 2.82, "mean_angstrom": 2.96, "film_atoms": 4, "film_atoms_near_the_least": 4, "near_means_within_angstrom": 0.35}, "Sc–Si": {"least_angstrom": 2.59, "mean_angstrom": 2.71, "film_atoms": 4, "film_atoms_near_the_least": 4, "near_means_within_angstrom": 0.35}}, "in_the_top_angstrom_of_a_cell_of_the_bare_face": "2 Si and 1 Mo", "area_angstrom2": 123.6, "film_principal_strains": [0.0366, 0.0341], "angle_as_laid_between_film_shortest_in_plane_bond_and_face_shortest_repeat_degrees": 19.1, "k_mesh": [3, 3, 1], "crystals": ["MoSi₂ is indexed in I4/mmm, with a = 3.197 Å, c = 7.811 Å, as DFT relaxed it. It started from the Crystallography Open Database's entry 1010282, which PET-MAD relaxed first.", "Al₃Sc is indexed in Pm-3m, with a = 4.079 Å, as DFT relaxed it. It started from the Materials Project's entry mp-2121, which PET-MAD relaxed first."], "structure_relaxed_by_PET_MAD": {"cell_angstrom": [[9.009, 7.826, 0.0], [-11.29, 3.913, 0.0], [0.0, 0.0, 27.172]], "elements": ["Mo", "Mo", "Mo", "Mo", "Mo", "Mo", "Mo", "Si", "Si", "Si", "Si", "Si", "Si", "Si", "Si", "Si", "Si", "Si", "Si", "Si", "Si", "Mo", "Mo", "Mo", "Mo", "Mo", "Mo", "Mo", "Si", "Si", "Si", "Si", "Si", "Si", "Si", "Si", "Si", "Si", "Si", "Si", "Si", "Si", "Mo", "Mo", "Mo", "Mo", "Mo", "Mo", "Mo", "Si", "Si", "Si", "Si", "Si", "Si", "Si", "Si", "Si", "Si", "Si", "Si", "Si", "Si", "Mo", "Mo", "Mo", "Mo", "Mo", "Mo", "Mo", "Si", "Si", "Si", "Si", "Si", "Si", "Si", "Si", "Si", "Si", "Si", "Si", "Si", "Si", "Al", "Al", "Al", "Al", "Al", "Al", "Al", "Al", "Al", "Al", "Al", "Al", "Sc", "Sc", "Sc", "Sc", "Al", "Al", "Al", "Al", "Al", "Al", "Al", "Al", "Al", "Al", "Al", "Al", "Sc", "Sc", "Sc", "Sc", "Al", "Al", "Al", "Al", "Al", "Al", "Al", "Al", "Al", "Al", "Al", "Al", "Sc", "Sc", "Sc", "Sc", "Al", "Al", "Al", "Al", "Al", "Al", "Al", "Al", "Al", "Al", "Al", "Al", "Sc", "Sc", "Sc", "Sc"], "positions_angstrom": [[-3.395, 5.869, 5.577], [-1.147, 9.782, 5.577], [1.118, 5.869, 5.577], [-5.643, 1.956, 5.577], [-7.908, 5.869, 5.577], [5.63, 5.869, 5.577], [-1.13, 1.956, 5.577], [-1.127, 7.182, 5.5], [-7.888, 3.269, 5.5], [3.385, 7.182, 5.5], [-3.375, 3.269, 5.5], [-5.64, 7.182, 5.5], [7.898, 7.182, 5.5], [1.137, 3.269, 5.5], [-5.665, 4.557, 5.5], [-3.417, 8.47, 5.5], [-1.153, 4.557, 5.5], [1.095, 8.47, 5.5], [-10.178, 4.557, 5.5], [3.36, 4.557, 5.5], [5.608, 8.47, 5.5], [-6.777, 3.913, 7.746], [-4.529, 7.826, 7.746], [-2.264, 3.913, 7.746], [-0.016, 7.826, 7.746], [0.0, 0.0, 7.746], [2.248, 3.913, 7.746], [4.496, 7.826, 7.746], [-4.511, 5.224, 7.746], [-2.263, 9.137, 7.746], [0.002, 5.224, 7.746], [2.25, 9.137, 7.746], [-9.023, 5.224, 7.746], [4.515, 5.224, 7.746], [-2.246, 1.312, 7.746], [-2.283, 6.514, 7.746], [-0.035, 10.427, 7.746], [2.23, 6.514, 7.746], [-4.531, 2.601, 7.746], [-6.796, 6.514, 7.746], [6.742, 6.514, 7.746], [-0.018, 2.601, 7.746], [-3.406, 5.888, 10.017], [-1.138, 9.799, 9.987], [1.104, 5.851, 10.001], [-5.636, 1.938, 10.019], [-7.921, 5.874, 10.075], [5.621, 5.87, 10.03], [-1.126, 1.958, 10.07], [-1.147, 7.179, 9.984], [-7.873, 3.271, 9.994], [3.399, 7.175, 9.961], [-3.388, 3.269, 10.006], [-5.675, 7.181, 10.02], [7.911, 7.201, 10.022], [1.12, 3.254, 10.036], [-5.653, 4.56, 10.008], [-3.436, 8.481, 9.95], [-1.168, 4.559, 9.999], [1.115, 8.476, 9.99], [-10.162, 4.574, 10.04], [3.344, 4.543, 10.024], [5.639, 8.472, 10.027], [-6.716, 3.86, 12.236], [-4.56, 7.888, 12.185], [-2.328, 3.971, 12.247], [-0.02, 7.828, 12.157], [-2.239, 11.714, 12.307], [2.197, 3.927, 12.36], [4.523, 7.766, 12.208], [-4.554, 5.316, 12.224], [-2.265, 9.143, 12.047], [-0.08, 5.268, 12.195], [2.269, 9.071, 12.287], [-8.951, 5.135, 12.31], [4.471, 5.2, 12.26], [-2.249, 1.304, 12.384], [-2.303, 6.598, 12.273], [0.045, 10.389, 12.182], [2.222, 6.514, 12.077], [-4.494, 2.524, 12.211], [-6.787, 6.524, 12.376], [6.795, 6.539, 12.271], [-0.097, 2.675, 12.305], [-0.699, 10.886, 14.615], [5.032, 8.826, 14.615], [-5.027, 6.833, 14.603], [0.678, 4.778, 14.646], [2.159, 10.056, 14.616], [7.745, 7.786, 14.667], [-2.223, 5.66, 14.618], [3.45, 3.998, 14.686], [0.035, 8.039, 14.764], [5.634, 5.876, 14.472], [-4.54, 3.944, 14.462], [1.113, 1.966, 14.465], [-7.39, 5.059, 14.737], [-1.669, 2.83, 14.752], [-2.805, 8.739, 14.575], [2.761, 6.973, 14.614], [2.809, 2.388, 16.999], [-2.829, 4.269, 16.994], [7.315, 6.232, 16.941], [1.656, 8.242, 16.974], [-5.585, 5.266, 16.96], [0.039, 3.291, 16.992], [-1.159, 9.197, 16.939], [4.478, 7.243, 16.961], [-7.922, 3.308, 16.977], [-2.276, 1.275, 16.993], [-3.399, 7.173, 16.928], [2.259, 5.277, 16.97], [5.073, 4.3, 16.965], [-0.554, 6.203, 16.942], [0.561, 0.419, 17.0], [-5.067, 2.341, 16.954], [-6.212, 3.633, 19.316], [-0.567, 1.676, 19.316], [-1.708, 7.546, 19.316], [3.937, 5.589, 19.316], [-9.035, 4.611, 19.316], [-3.39, 2.655, 19.316], [-4.53, 8.524, 19.316], [1.114, 6.568, 19.316], [-6.782, 6.568, 19.316], [-1.138, 4.611, 19.316], [-2.278, 10.48, 19.316], [3.367, 8.524, 19.316], [0.544, 9.502, 19.316], [6.189, 7.546, 19.316], [-3.96, 5.589, 19.316], [1.685, 3.633, 19.316], [-0.587, 10.806, 21.672], [5.058, 8.85, 21.672], [-5.091, 6.894, 21.672], [0.554, 4.937, 21.672], [2.236, 9.828, 21.672], [7.881, 7.872, 21.672], [-2.269, 5.915, 21.672], [3.376, 3.959, 21.672], [-0.016, 7.872, 21.672], [5.628, 5.915, 21.672], [-4.521, 3.959, 21.672], [1.124, 2.003, 21.672], [-7.343, 4.937, 21.672], [-1.698, 2.981, 21.672], [-2.839, 8.85, 21.672], [2.806, 6.894, 21.672]]}, "structure_relaxed_by_DFT": {"cell_angstrom": [[9.009, 7.826, 0.0], [-11.29, 3.913, 0.0], [0.0, 0.0, 27.172]], "elements": ["Mo", "Mo", "Mo", "Mo", "Mo", "Mo", "Mo", "Si", "Si", "Si", "Si", "Si", "Si", "Si", "Si", "Si", "Si", "Si", "Si", "Si", "Si", "Mo", "Mo", "Mo", "Mo", "Mo", "Mo", "Mo", "Si", "Si", "Si", "Si", "Si", "Si", "Si", "Si", "Si", "Si", "Si", "Si", "Si", "Si", "Mo", "Mo", "Mo", "Mo", "Mo", "Mo", "Mo", "Si", "Si", "Si", "Si", "Si", "Si", "Si", "Si", "Si", "Si", "Si", "Si", "Si", "Si", "Mo", "Mo", "Mo", "Mo", "Mo", "Mo", "Mo", "Si", "Si", "Si", "Si", "Si", "Si", "Si", "Si", "Si", "Si", "Si", "Si", "Si", "Si", "Al", "Al", "Al", "Al", "Al", "Al", "Al", "Al", "Al", "Al", "Al", "Al", "Sc", "Sc", "Sc", "Sc", "Al", "Al", "Al", "Al", "Al", "Al", "Al", "Al", "Al", "Al", "Al", "Al", "Sc", "Sc", "Sc", "Sc", "Al", "Al", "Al", "Al", "Al", "Al", "Al", "Al", "Al", "Al", "Al", "Al", "Sc", "Sc", "Sc", "Sc", "Al", "Al", "Al", "Al", "Al", "Al", "Al", "Al", "Al", "Al", "Al", "Al", "Sc", "Sc", "Sc", "Sc"], "positions_angstrom": [[-3.395, 5.869, 5.577], [-1.147, 9.782, 5.577], [1.118, 5.869, 5.577], [-5.643, 1.956, 5.577], [-7.908, 5.869, 5.577], [5.63, 5.869, 5.577], [-1.13, 1.956, 5.577], [-1.127, 7.182, 5.5], [-7.888, 3.269, 5.5], [3.385, 7.182, 5.5], [-3.375, 3.269, 5.5], [-5.64, 7.182, 5.5], [7.898, 7.182, 5.5], [1.137, 3.269, 5.5], [-5.665, 4.557, 5.5], [-3.417, 8.47, 5.5], [-1.153, 4.557, 5.5], [1.095, 8.47, 5.5], [-10.178, 4.557, 5.5], [3.36, 4.557, 5.5], [5.608, 8.47, 5.5], [-6.777, 3.913, 7.746], [-4.529, 7.826, 7.746], [-2.264, 3.913, 7.746], [-0.016, 7.826, 7.746], [0.0, 0.0, 7.746], [2.248, 3.913, 7.746], [4.496, 7.826, 7.746], [-4.511, 5.224, 7.746], [-2.263, 9.137, 7.746], [0.002, 5.224, 7.746], [2.25, 9.137, 7.746], [-9.023, 5.224, 7.746], [4.515, 5.224, 7.746], [-2.246, 1.312, 7.746], [-2.283, 6.514, 7.746], [-0.035, 10.427, 7.746], [2.23, 6.514, 7.746], [-4.531, 2.601, 7.746], [-6.796, 6.514, 7.746], [6.742, 6.514, 7.746], [-0.018, 2.601, 7.746], [-3.399, 5.886, 9.995], [-1.134, 9.802, 9.974], [1.108, 5.849, 9.984], [-5.636, 1.941, 9.996], [-7.917, 5.876, 10.044], [5.627, 5.87, 9.997], [-1.124, 1.959, 10.04], [-1.145, 7.169, 9.992], [-7.872, 3.27, 10.008], [3.396, 7.175, 9.969], [-3.387, 3.271, 10.018], [-5.662, 7.18, 10.026], [7.907, 7.195, 10.027], [1.124, 3.26, 10.043], [-5.651, 4.559, 10.017], [-3.426, 8.478, 9.96], [-1.166, 4.558, 10.012], [1.114, 8.485, 9.995], [-10.163, 4.568, 10.038], [3.353, 4.546, 10.023], [5.632, 8.472, 10.032], [-6.719, 3.868, 12.23], [-4.552, 7.884, 12.172], [-2.326, 3.96, 12.242], [-0.013, 7.832, 12.129], [-2.235, 11.702, 12.299], [2.195, 3.953, 12.334], [4.528, 7.768, 12.193], [-4.55, 5.32, 12.242], [-2.26, 9.14, 12.045], [-0.079, 5.275, 12.223], [2.278, 9.064, 12.312], [-8.942, 5.135, 12.313], [4.463, 5.2, 12.259], [-2.254, 1.306, 12.421], [-2.297, 6.608, 12.309], [0.048, 10.383, 12.221], [2.224, 6.516, 12.063], [-4.486, 2.521, 12.222], [-6.771, 6.519, 12.406], [6.807, 6.539, 12.271], [-0.104, 2.686, 12.309], [-0.683, 10.868, 14.608], [5.009, 8.851, 14.584], [-5.052, 6.833, 14.581], [0.66, 4.796, 14.625], [2.172, 10.038, 14.612], [7.734, 7.776, 14.65], [-2.241, 5.655, 14.602], [3.466, 4.01, 14.65], [-0.003, 7.948, 14.725], [5.625, 5.893, 14.456], [-4.533, 3.926, 14.436], [1.13, 1.99, 14.456], [-7.403, 5.06, 14.732], [-1.648, 2.824, 14.737], [-2.803, 8.732, 14.543], [2.743, 6.963, 14.566], [2.798, 2.386, 17.0], [-2.849, 4.265, 16.981], [7.32, 6.218, 16.95], [1.65, 8.217, 16.969], [-5.62, 5.263, 16.972], [0.03, 3.293, 16.994], [-1.163, 9.17, 16.927], [4.477, 7.241, 16.937], [-7.922, 3.318, 16.981], [-2.279, 1.294, 16.995], [-3.419, 7.186, 16.927], [2.253, 5.273, 16.961], [5.062, 4.294, 16.937], [-0.573, 6.194, 16.922], [0.553, 0.409, 16.96], [-5.075, 2.342, 16.926], [-6.22, 3.63, 19.308], [-0.575, 1.674, 19.308], [-1.715, 7.543, 19.308], [3.93, 5.587, 19.308], [-9.042, 4.609, 19.308], [-3.397, 2.652, 19.308], [-4.538, 8.521, 19.308], [1.107, 6.565, 19.308], [-6.79, 6.565, 19.308], [-1.145, 4.609, 19.308], [-2.286, 10.478, 19.308], [3.359, 8.521, 19.308], [0.537, 9.5, 19.308], [6.182, 7.543, 19.308], [-3.968, 5.587, 19.308], [1.677, 3.63, 19.308], [-0.594, 10.804, 21.663], [5.051, 8.847, 21.663], [-5.098, 6.891, 21.663], [0.546, 4.935, 21.663], [2.228, 9.826, 21.663], [7.873, 7.869, 21.663], [-2.276, 5.913, 21.663], [3.369, 3.956, 21.663], [-0.024, 7.869, 21.663], [5.621, 5.913, 21.663], [-4.528, 3.956, 21.663], [1.117, 2.0, 21.663], [-7.351, 4.935, 21.663], [-1.706, 2.978, 21.663], [-2.846, 8.847, 21.663], [2.799, 6.891, 21.663]]}, "run_times": ["search of a film's placings with PET-MAD (148 atoms): 163 s on 16 vCPUs (AMD EPYC).", "r²SCAN+rVV10 relaxation of a slab, 5 runs (64 to 148 atoms): 51 to 563 s each on 16 vCPUs (AMD EPYC, Intel Xeon)."]}